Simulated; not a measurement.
{"series": "Si2H6* → SiH3SiH2* + H* on Rh(111)", "what_changes": "the layer that covers the face", "about": "These values are gathered from the members' own records, and the series may have further members that aren't given here. A pair of members is compared in the methods that have both. The methods disagree on it if two put it in opposite orders, each by more than any stated margin, and it's otherwise too close to tell if one is within that margin. Signs are counted likewise. A percentage is null where the mean size is within the margin. Agreement between methods doesn't show that they're right.", "quantities": [{"quantity": "the top above the free molecule, in eV", "methods_and_checks": ["Plane-wave PAW DFT. rev-vdW-DF2 made the structures and vibrations, from starts that learned potentials proposed, and r²SCAN+rVV10, optB88-vdW and RPBE are single points on those structures. optB88-vdW is close kin to rev-vdW-DF2, so their agreement shows little. RPBE has no dispersion, so it binds large fragments too weakly, to the slab and to each other. A star marks what is adsorbed. Energies are electronic, with no zero-point energy unless they say so. PET-MAD ran with D3 dispersion. A covered cell keeps its whole layer, and no barrier to getting through that is counted. Against 15 barriers of small molecules on Ru, Rh, Ir and NiAl, derived from measurements (three are those of functionals that match molecular beams, one of them RPBE), the mean absolute error was 0.41 eV (46% of the mean size) in rev-vdW-DF2, 0.50 (55%) in r²SCAN+rVV10, 0.35 (39%) in optB88-vdW and 0.16 (18%) in RPBE. On average rev-vdW-DF2 put the 7 from the gas 0.56 eV (77%) too low, the 5 splittings on the surface 0.29 eV (31%) too low and the 3 recombinations 0.28 eV (22%) too high. In rev-vdW-DF2, 29 differences between them of over 0.2 eV (0.87 on average) were 58% off, and 86% had the right sign. So rev-vdW-DF2 missed our pass mark (0.2 eV and 25%, with differences under 50% off and 85% right in sign). RPBE met it. Trends between faces are barely tested. No measured case had a halogen, a precursor or a large ligand, or was on Mo or a silicide. That check is of clean faces. Among spectators only two values were checked, water's binding among O on Ru and CO's barrier to burning among O on Rh (with 0.44 of a layer, against the measured 0.5), and the mean absolute error was 0.18 eV (20% of the mean size) in rev-vdW-DF2, 0.33 (37%) in r²SCAN+rVV10, 0.18 (21%) in optB88-vdW and 0.27 (30%) in RPBE. These are too few for a pass."], "members": [{"member": "acac*, 2 in the cell, or 1.3 a nm² (acac is acetylacetonate, C5H7O2)", "note": "In DFT a rough band between a minimum of the reactants and one of the products showed no saddle above both, so the top is the highest minimum on it. Its own record lists doubts.", "r²SCAN+rVV10": -0.5, "optB88-vdW": -0.49, "RPBE": 0.5}, {"member": "hfac*, 2 in the cell, or 1.3 a nm² (hfac is hexafluoroacetylacetonate, C5HO2F6)", "note": "In DFT a rough band between a minimum of the reactants and one of the products showed no saddle above both, so the top is the highest minimum on it. Its own record lists doubts.", "rev-vdW-DF2": -0.2, "r²SCAN+rVV10": -0.24, "optB88-vdW": -0.3, "RPBE": 0.11}, {"member": "acac*, 3 in the cell, or 1.9 a nm² (acac is acetylacetonate, C5H7O2)", "note": "The saddle's mode hardly changes the reacting Si–H distance, so it's mainly another motion, such as a turn, a slide or an approach to the slab. Its own record lists doubts.", "r²SCAN+rVV10": 0.02, "optB88-vdW": 0.05, "RPBE": 1.24}, {"member": "Me-amd*, 4 in the cell, or 2.5 a nm² (Me-amd is N,N'-dimethylacetamidinate, C4H9N2)", "note": "The saddle's mode hardly changes the reacting Si–H distance, so it's mainly another motion, such as a turn, a slide or an approach to the slab. Its own record lists doubts.", "rev-vdW-DF2": -0.06, "r²SCAN+rVV10": -0.14, "optB88-vdW": -0.18, "RPBE": 0.92}, {"member": "Cl*, 4 in the cell, or 4.0 a nm²", "note": "The saddle's mode hardly changes the reacting Si–H distance, so it's mainly another motion, such as a turn, a slide or an approach to the slab. Its own record lists doubts.", "rev-vdW-DF2": -0.64, "r²SCAN+rVV10": -0.82, "optB88-vdW": -0.71, "RPBE": 0.36}, {"member": "Cl*, 6 in the cell, or 6.0 a nm²", "note": "The saddle's mode hardly changes the reacting Si–H distance, so it's mainly another motion, such as a turn, a slide or an approach to the slab. Its own record lists doubts.", "rev-vdW-DF2": -0.3, "r²SCAN+rVV10": -0.36, "optB88-vdW": -0.42, "RPBE": 0.4}, {"member": "Si*, 10 in the cell, or 9.9 a nm²", "rev-vdW-DF2": -0.13, "r²SCAN+rVV10": -0.24, "optB88-vdW": -0.13, "RPBE": 0.48}, {"member": "F*, 12 in the cell, or 11.9 a nm²", "note": "Its own record lists doubts.", "rev-vdW-DF2": -0.88, "r²SCAN+rVV10": -1.21, "optB88-vdW": -0.77, "RPBE": 0.67}]}]}